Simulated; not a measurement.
{"formula": "Sr0.5Ca0.5V3O7", "space_group": "Pnma", "property": "random alloy", "of": {"alloy": "Sr1-xCaxV3O7", "x": 0.5}, "method": {"name": "r²SCAN+U (U = 1 eV on V) on a special quasirandom cell of 88 atoms, at 0 K and without the entropy of mixing; the gap is HSE06's without spin–orbit coupling, from that cell's highest filled level to its lowest empty one", "program": "The DFT code, and icet 4.0 for the arrangement", "known_error": "In our tests on seven magnetic oxides of Ti or V, HSE06's gap was 0.9 to 2.2 eV wider than the measured one."}, "notes": ["The gap is that of one small arrangement, whose outermost levels may lie on a few atoms, so it can differ in a larger cell.", "In our tests two codes' mixing energies differed by up to 1.3 meV per atom, which here would be 0.06 eV in the interaction parameter.", "HSE06 can hold up the moments of an open d shell, and open a false gap in a compound that is really a metal, or make a real gap far too wide.", "r²SCAN+U can choose the wrong magnetic order for an end member, or give one to a crystal that really has none.", "The cell holds only 4 Sr atoms, so it is a rough stand-in for a random alloy.", "The distances are means over each shared site's 7 nearest atoms.", "The formation energy is relative to fcc Ca, fcc Sr (ferromagnetic in r²SCAN, unlike the real metal; the moments lower that metal by about 8 meV per Sr atom), V's fitted energy and O₂'s fitted energy."], "caution": "Some of these results are doubtful; see the notes after them.", "structure": {"cell": {"a": 10.663, "b": 10.423, "c": 5.28}, "sites": [[{"Sr": 0.5, "Ca": 0.5}, "4c", 0.0775, 0.25, 0.2087], ["V", "4c", 0.2919, 0.25, 0.7165], ["V", "8d", 0.1877, 0.5192, 0.7233], ["O", "4c", 0.4438, 0.25, 0.7049], ["O", "8d", 0.0416, 0.5588, 0.7375], ["O", "8d", 0.2242, 0.12, 0.4831], ["O", "8d", 0.2294, 0.1202, 0.9574]], "relaxed_in": "r²SCAN+U", "starting_structure": "one between the relaxed SrV3O7 and CaV3O7, both begun in the structure of SrV3O7, which is a calculated one from the Materials Project"}, "values": {"band_gap_eV": 3.78, "mixing_energy_meV_per_atom": 3.4, "interaction_parameter_eV_per_shared_site": 0.147, "formation_energy_eV_per_atom": -2.714, "net_spin_moment_μB_per_atom": 0.0, "mean_sizes_of_spin_moments_in_atomic_spheres_μB": {"V": 0.7}, "density_g_per_cm3": 3.72, "volume_Å3_per_atom": 13.34, "volume_above_vegards_law_percent": -0.4, "mean_nearest_neighbour_distances_Å": {"Sr–O": 2.53, "Ca–O": 2.44}}, "ground_state": {"method": "r²SCAN+U", "program": "dft", "energy_above_hull_meV_per_atom": 9}, "notes_on_the_results": {"notes": ["Among measured and predicted phases the hull is of CaV2O5 (Pmmn), V5O9 (P-1) and Sr2V3O9 (Cc), and lies 6 meV per atom below the end members in this structure, from which the mixing energy is taken.", "The cell's spins were started in the antiferromagnetic order that was found for SrV3O7, with its ions' orbitals filled as in the end members. No other start was tried, so a lower state may exist, and a real alloy's spins may be disordered. The mixing energy is taken from each end member's own lowest state, which for CaV3O7 is antiferromagnetic.", "A U can give moments to a compound with one d electron that really has none, as it does the metal SrVO₃, and VO₂, whose ions really pair. An end member here has similarly small moments, so the alloy's values may share that doubt.", "The structure is the supercell's average, in SrV3O7's symmetry, and the atoms lie up to 0.10 Å from its sites. A learned potential took the relaxation's first steps, and DFT finished it."]}, "run_times": {"this_property": ["The learned potential PET-OMat, first guess at the structure, which DFT may not use, 2 runs (44 atoms): 16 to 18 s each on 4 vCPUs (AMD EPYC).", "r²SCAN+U single point, 59 runs (spin-polarised): from 9 s (44 atoms, 16 k-points, light settings) to 55 s (44 atoms, 72 k-points) on 16 vCPUs (AMD EPYC), summing to 18 min.", "r²SCAN+U single point, 3 runs (44 atoms, light settings): from 14 s (16 k-points) to 18 s (8 k-points, spin-polarised) on 4 vCPUs (AMD EPYC), summing to 47 s.", "r²SCAN+U search for the lowest filling of the orbitals, 6 runs (44 atoms, 4 k-points, spin-polarised, light settings): 18 s to 3.2 min each on 4 vCPUs, summing to 9.5 min.", "r²SCAN+U relaxation, 5 runs (44 atoms, spin-polarised): from 21 s (12 k-points, 6 steps) to 46 s (16 k-points, 7 steps) on 16 vCPUs (AMD EPYC), summing to 2.7 min.", "r²SCAN+U single point with band energies, 2 runs (44 atoms, 72 k-points, spin-polarised): 57 s (bands at 31 k-points) and 86 s (bands at 70 k-points) on 16 vCPUs (AMD EPYC).", "r²SCAN+U single point, 64 runs (spin-polarised): from 14 s (44 atoms, 24 k-points, light settings) to 6.4 min (88 atoms, 36 k-points) on 16 vCPUs, summing to 43 min.", "r²SCAN+U single point, 3 runs (44 atoms, light settings): from 65 s (24 k-points) to 77 s (8 k-points, spin-polarised) on 4 vCPUs (Intel Xeon), summing to 3.5 min.", "r²SCAN+U relaxation, 6 runs (spin-polarised): from 28 s (44 atoms, 12 k-points, 5 steps) to 6.9 min (88 atoms, 12 k-points, 6 steps) on 16 vCPUs (Intel Xeon), summing to 11 min.", "r²SCAN+U single point with band energies, 4 runs (spin-polarised): from 69 s (44 atoms, 72 k-points, bands at 21 k-points) to 18 min (88 atoms, 36 k-points, bands at 45 k-points) on 16 vCPUs (Intel Xeon), summing to 32 min.", "The learned potential PET-OMat, relaxations of the shaken end members, with the choice of their supercell (88 atoms): 3.2 min on 4 vCPUs (AMD EPYC).", "icet and the learned potential PET-OMat, search for a special quasirandom structure, and its relaxation to start DFT from (88 atoms): 3.1 min on 4 vCPUs (AMD EPYC).", "HSE06 single point with band energies (88 atoms, 8 k-points, bands at 2 k-points, spin-polarised): 6.0 min on 32 vCPUs (Intel Xeon).", "Together these used 33 vCPU-hours.", "Its runs, timed or not, include those on its pure end members."]}}